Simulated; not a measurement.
{"property": "capture of carriers at a defect's level", "host": "3C-SiC", "formula": "SiC", "space_group": "F-43m", "defect": "an interstitial Si", "symbol": "Si_i", "level": "(+4/+3)", "series": ["Capture at the levels of Si_i in 3C-SiC", "Capture at the (+4/+3) level of Si_i in 3C-SiC, alone and with a neighbouring defect", "Capture at the (+4/+3) level of interstitials in 3C-SiC", "Capture at the (+4/+3) level of interstitial Si, in several hosts"], "method": "Every value is calculated by DFT, and not measured, in our plane-wave PAW DFT code. Each is under its method's name: the screened hybrid HSE06; DD-r²SCAN, which is r²SCAN with a share of 1/ε∞ = 0.153 of unscreened exact exchange; the middle-range hybrid HISS; or plain r²SCAN, whose gap is too narrow. The cell has 216 sites, on r²SCAN's lattice, with a shifted 2×2×2 k-mesh and smooth cutoffs centred on 390 eV (HSE06, DD-r²SCAN, HISS and r²SCAN). Each charge's start came from a search of many sites, shapes and spins in r²SCAN and HSE06. HSE06 relaxed those starts. To find two states that a downhill path joins, one charge's structure is then given the other charge and relaxed. Each method relaxed both states at those spins, and followed each along the line through the minima, with closed shells kept unpolarised. Lower electronic states were searched for at both minima's structures, and not at the other points. The points take a looser SCF tolerance than the default, which moved a test's energy by under 0.2 meV. Where the carrier leaves its orbital on the defect, the difference of the two curves is extended as a straight line. Levels have Kumagai and Oba's correction (Phys. Rev. B 89, 195205), and count from that method's own band edges. The ions beyond the cell are added, as a second vibration that a point charge displaces, to the relaxation energies, Huang–Rhys factors, light, barriers and cross-sections. Cross-sections follow Alkauskas, Yan and Van de Walle (Phys. Rev. B 90, 075202), on each method's anharmonic curves. All take HSE06's electron–phonon coupling with the bands within 26 meV of the edge, uncorrected for the cell's charge, and a point charge's Sommerfeld factor at HSE06's harmonic mean mass. That analysis is by our own code. There is no spin–orbit coupling, dispersion term, vibrational entropy or narrowing of the gap by vibrations.", "lab_check": {"result": "This kind missed most of the marks that were set before it was compared with measurements. Only its levels passed. The figures are HSE06's, mostly for Si, Ge and GaN, and no gate oxide or silicon nitride was checked.", "levels": "Passed in HSE06 and DD-r²SCAN, and missed in the other two. 55 of 57 were found, and missed by 0.13 eV on average (10% of the gap), and by up to 0.67. DD-r²SCAN's missed by 0.13, HISS's by 0.18 and r²SCAN's by 0.28. Differences within a host missed by 0.14 eV, which is 90% of their mean size, though those over 0.2 eV had the right sign in 93% of pairs. The only three in oxides (Ga₂O₃ and ZnO) were all about 0.4 eV too shallow (34 to 71% of their depth). HSE06's gaps of GaN and AlN are 8% too narrow, and the other hybrids' 5 to 16% too wide. Oxides' gaps may be further off.", "relaxation_energies": "Missed. 20 were too large by 0.17 eV on average (53% of the measured mean), as an offset and not a factor, and the other hybrids' were larger still. In GaN about 0.07 eV of that comes from how the measured ones are defined. Changes within a host were good to 28%, and those over 0.1 eV had the right sign in 96% of pairs. Ten phonon energies were 37% too low, largely as they leave out the ions beyond the cell.", "light": "Missed. All 16 energies were too low, by 0.45 eV on average (17%; DD-r²SCAN's missed by 12% and HISS's by 11%) and by up to 1.3 in ZnO, though changes over 0.2 eV within a host all had the right sign. Ten widths in GaN were within 11% on average, but their order was unreliable.", "cross_sections": "Missed badly. 30 of 44 got a value. The 16 that release under three times their relaxation energy were off by a median factor of 10, and by up to 10⁵. The other 14 were off by a median factor of about 6,000, and by up to 10¹⁰ or more, nearly all too low, as were all 7 at attractive centres.", "barriers": "Missed. The cross-sections' own had a value for only 11, which missed by 0.02 eV on average, or as much as their size. Of the 16 classical barriers on the curves, 8 were under 0.1 eV, and the rest were 0.12 to 2.3 eV. So a high barrier or a small cross-section here doesn't show that the real capture is slow."}, "known_error": "A random sample, of 69 levels of 25 defects, was repeated in HSE06 in a cell about twice as large, at one k-point. In gaps over 2 eV the levels moved by 0.3% of the gap on average, the relaxation energies by 1.5% of their mean and the barriers by 5% of theirs. In narrower gaps those were 1.3%, 7% and 27%, the last mostly in a few cases. Cross-sections typically moved under twofold, but at worst by over 10⁵ (in Ge). By the later, fuller set of those repeats, about one in nine distances between the minima, and one in seven Huang–Rhys factors, moved by 10% or more. Searching 26 crossings in all coordinates changed their barriers by about 20% of their mean, and lowered 5 by over 0.1 eV. In a small cell, VASP's HSE06 repeated 172 sums of the two relaxation energies to 0.3% of their mean in the wider gaps, and to 0.5% in the narrower. In one more it ended in another electronic state, and was 55% higher. A barrier that rests on an extended curve is rough. Searching 47 defects again, with three times the random moves, found a state that was over 0.1 eV lower at 5 of their 154 stable charges (3%), all in oxides.", "definitions": "Q is the mass-weighted distance along the straight line from the higher charge's minimum (x = 0) to the lower's (x = 1). A charge's relaxation energy is its energy at the other's structure above its own minimum. Its phonon energy is from the cell's curvature along Q about that minimum, and its Huang–Rhys factor counts the phonons in its relaxation. A barrier on the curves is the least classical energy at which the two states meet, with the carrier at its band's edge. Tunnelling or a crossing off the line can make a real activation energy far lower, and a repulsive centre's field adds to it. Marcus's is (released − λ)²/4λ, for the mean relaxation energy λ, where the two are within twofold. A capture is inverted if it releases more than the final charge's relaxation energy. Light's energies are vertical ones, between the level and that band's edge. They're given where they lie in the gap and both charges keep the carrier on the defect, and don't show that it glows. A width is at half height, for a Gaussian. It takes one vibration along the line for all those in the cell, and so is narrower than they would give wherever soft and stiff ones both take part. A cross-section is for direct capture by many phonons alone, into one final structure, and is the coefficient over √(3kT/m), with the density-of-states mass. It leaves out capture through excited or hydrogen-like states, other vibrations, Auger capture and light, so a real one can be far larger. The carrier is taken to be in its band, though many oxides trap holes by themselves. A host's atom between the sites, with an empty site beside it, has sometimes just swung aside by about 1 Å, with its bonds whole. A small v is a vacancy.", "notes_with_values_in_HSE06_unless_they_name_another_method": ["Some of these results are doubtful; see the notes after them."], "band_gap_eV": {"HSE06": 2.23, "DD-r²SCAN": 2.6, "HISS": 2.75, "r²SCAN": 1.72}, "level_above_valence_band_eV": {"HSE06": 1.44, "DD-r²SCAN": 1.65, "HISS": 1.92, "r²SCAN": 0.98}, "distance_between_the_minima_u½Å": {"HSE06": 0.32, "DD-r²SCAN": 0.37, "HISS": 0.35, "r²SCAN": 0.32}, "longest_move_of_an_atom_Å": {"HSE06": 0.02, "DD-r²SCAN": 0.02, "HISS": 0.02, "r²SCAN": 0.02}, "part_of_each_relaxation_energy_from_ions_beyond_the_cell_eV": 0.08, "states": [{"charge": 4, "net_spin_μB": 0, "structure_in_HSE06": "One Si lies between the sites, with 4 C at 1.82 Å and 6 Si at 2.39 Å.", "relaxation_energy_eV": {"HSE06": 0.14, "DD-r²SCAN": 0.16, "HISS": 0.16, "r²SCAN": 0.14}, "phonon_energy_meV": {"HSE06": 69, "DD-r²SCAN": 71, "HISS": 71, "r²SCAN": 69}, "Huang_Rhys_factor": {"HSE06": 1.5, "DD-r²SCAN": 1.9, "HISS": 1.7, "r²SCAN": 1.5}}, {"charge": 3, "net_spin_μB": 1, "structure_in_HSE06": "One Si lies between the sites, with 4 C at 1.83 Å and 6 Si at 2.37 to 2.40 Å.", "relaxation_energy_eV": {"HSE06": 0.13, "DD-r²SCAN": 0.14, "HISS": 0.14, "r²SCAN": 0.13}, "phonon_energy_meV": {"HSE06": 62, "DD-r²SCAN": 60, "HISS": 62, "r²SCAN": 61}, "Huang_Rhys_factor": {"HSE06": 1.4, "DD-r²SCAN": 1.7, "HISS": 1.6, "r²SCAN": 1.4}}], "electron_capture": {"reaction": "Si_i(+4) + e⁻ → Si_i(+3)", "centre": "attractive", "energy_released_eV": {"HSE06": 0.79, "DD-r²SCAN": 0.95, "HISS": 0.83, "r²SCAN": 0.74}, "barrier_rests_on_an_extended_curve_in": "HSE06, DD-r²SCAN, HISS and r²SCAN", "barrier_on_the_curves_eV": {"HSE06": 0.92, "DD-r²SCAN": 1.31, "HISS": 0.97, "r²SCAN": 0.84}, "Marcus's_barrier_eV": {"HSE06": 0.82, "DD-r²SCAN": 1.05, "HISS": 0.81, "r²SCAN": 0.71}, "emitted_light_eV": {"HSE06": 0.66, "DD-r²SCAN": 0.81, "HISS": 0.7, "r²SCAN": 0.62}, "its_width_at_0_K_eV": {"HSE06": 0.26, "DD-r²SCAN": 0.27, "HISS": 0.27, "r²SCAN": 0.26}, "absorbed_light_that_frees_the_carrier_eV": {"HSE06": 0.93, "DD-r²SCAN": 1.12, "HISS": 0.99, "r²SCAN": 0.88}, "no_cross_section": "No usable electron–phonon coupling was obtained."}, "hole_capture": {"reaction": "Si_i(+3) + h⁺ → Si_i(+4)", "centre": "repulsive", "energy_released_eV": {"HSE06": 1.44, "DD-r²SCAN": 1.65, "HISS": 1.92, "r²SCAN": 0.98}, "barrier_rests_on_an_extended_curve_in": "DD-r²SCAN and HISS", "barrier_on_the_curves_eV": {"HSE06": 1.8, "DD-r²SCAN": 1.62, "HISS": "over 2.5", "r²SCAN": 0.81}, "Marcus's_barrier_eV": {"HSE06": "over 2.5", "DD-r²SCAN": "over 2.5", "HISS": "over 2.5", "r²SCAN": 1.37}, "emitted_light_eV": {"HSE06": 1.3, "DD-r²SCAN": 1.48, "HISS": 1.76, "r²SCAN": 0.84}, "its_width_at_0_K_eV": {"HSE06": 0.28, "DD-r²SCAN": 0.31, "HISS": 0.3, "r²SCAN": 0.28}, "absorbed_light_that_frees_the_carrier_eV": {"HSE06": 1.56, "DD-r²SCAN": 1.79, "HISS": 2.06, "r²SCAN": 1.11}, "no_cross_section": "No usable electron–phonon coupling was obtained."}, "agreement_between_methods": {"the_level_lies": {"in the gap's upper half": "HSE06, DD-r²SCAN, HISS and r²SCAN"}, "the_lower_barrier_on_the_curves_is": {"the electron's": "HSE06, DD-r²SCAN and HISS", "neither, within 0.05 eV or both too high": "r²SCAN"}, "the_electron's_capture_is": {"inverted": "HSE06, DD-r²SCAN, HISS and r²SCAN"}, "the_hole's_capture_is": {"inverted": "HSE06, DD-r²SCAN, HISS and r²SCAN"}, "range_of_λ_among_the_hybrids_as_percent_of_its_mean": 14}, "atoms_in_HSE06": {"orbital_that_takes_the_carrier": "By Löwdin's projections at x = 0.5 and one k-point, which can make like atoms differ, it has no more than 5% on any atom, and 26% on the half of the atoms that is furthest from the defect.", "bonds_and_near_distances_that_change_most_Å_from_+4_to_+3": ["C3–Si4 2.003 → 1.982", "C4–Si7 2.003 → 1.982", "C2–Si2 2.003 → 1.982", "Si8–C3 2.016 → 1.997", "Si9–C4 2.016 → 1.997", "Si6–Si1 2.392 → 2.373"], "columns": "atom | place at x = 0, in Å from the defect's middle | move to x = 1, in Å | moments at x = 0 and 1, in μB | Bader charges likewise", "nearest_atoms": ["Si1 | 0.00 0.00 0.00 | -0.01 -0.01 0.01 | 0.00 0.05 | 3.03 3.00", "C1 | 1.05 1.05 -1.05 | -0.01 -0.01 0.01 | 0.00 0.01 | -2.96 -2.94", "C2 | 1.05 -1.05 1.05 | 0.01 0.00 0.00 | 0.00 0.01 | -2.96 -3.01", "C3 | -1.05 -1.05 -1.05 | 0.00 0.00 -0.01 | 0.00 0.01 | -2.96 -3.01", "C4 | -1.05 1.05 1.05 | 0.00 0.01 0.00 | 0.00 0.01 | -2.96 -3.01", "Si2 | 2.39 0.00 0.00 | 0.00 -0.01 0.01 | 0.00 0.03 | 2.83 2.81", "Si3 | 0.00 -2.39 0.00 | 0.00 0.01 0.00 | 0.00 0.02 | 2.83 2.82", "Si4 | 0.00 0.00 -2.39 | -0.01 -0.01 0.00 | 0.00 0.03 | 2.83 2.81", "Si5 | 0.00 0.00 2.39 | 0.00 0.00 -0.01 | 0.00 0.02 | 2.83 2.82", "Si6 | -2.39 0.00 0.00 | 0.01 0.00 0.00 | 0.00 0.02 | 2.83 2.82", "Si7 | 0.00 2.39 0.00 | -0.01 0.00 0.01 | 0.00 0.03 | 2.83 2.81", "Si8 | -2.22 -2.22 -2.22 | 0.01 0.01 0.00 | 0.00 0.02 | 2.84 2.84", "Si9 | -2.22 2.22 2.22 | 0.01 0.00 -0.01 | 0.00 0.02 | 2.84 2.84"]}, "curves_in_HSE06": {"columns": "x | Q in u½Å | the cell's energy in eV above its own minimum, of Si_i(+4) | of Si_i(+3). Brackets mark a point that the curve leaves out, as one charge's electrons are changing their state there or before it, and a dash one that wasn't obtained.", "points": ["-6.86 | -2.19 | 2.595 | –", "-5.00 | -1.60 | 1.395 | –", "-3.25 | -1.04 | 0.595 | –", "-1.56 | -0.50 | 0.138 | (0.183)", "0.00 | 0.00 | 0.000 | 0.047", "0.50 | 0.16 | 0.014 | 0.012", "1.00 | 0.32 | 0.058 | 0.000", "2.72 | 0.87 | 0.435 | 0.141", "4.54 | 1.45 | 1.226 | 0.608", "6.34 | 2.03 | 2.414 | 1.413", "8.16 | 2.61 | (4.048) | 2.615"]}, "host_crystal": {"primitive_cell_Å": ["2.1783 -2.1783 0.0000", "-2.1783 0.0000 -2.1783", "2.1783 2.1783 0.0000"], "supercell_matrix": [[-3, 0, 3], [-3, 0, -3], [-3, -6, -3]], "nearest_image_Å": 13.1, "means_over_directions_in_r²SCAN": {"optical_permittivity": 6.55, "static_permittivity": 9.86, "mean_longitudinal_optical_phonon_meV": 121}, "masses_of_one_band_and_valley_in_HSE06": {"electron": {"density_of_states": 0.32, "harmonic_mean": 0.28}, "hole": {"density_of_states": 1.7, "harmonic_mean": 0.46}}}, "notes_on_the_results": {"notes_with_values_in_HSE06_unless_they_name_another_method": ["In HSE06 and r²SCAN the carrier's orbital reaches across much of the cell, so its values may depend on the cell's size."]}, "run_times": ["HSE06 relaxation and search for lower electronic states in our DFT code, 3 runs (217 atoms): 26 to 34 s each on one H100.", "HSE06 in our DFT code: both charges' relaxations, the points of both curves, and the searches for lower electronic states (217 atoms): 213 s on one H100.", "HSE06 relaxation of the perfect supercell, and band edges in the primitive cell, in our DFT code (216 atoms): 14 s on one H200.", "HSE06 electron–phonon couplings with the band edges in our DFT code (217 atoms): 143 s on one H100.", "DD-r²SCAN in our DFT code: both charges' relaxations, the points of both curves, and the searches for lower electronic states (217 atoms): 252 s on one H100.", "DD-r²SCAN relaxation of the perfect supercell, and band edges in the primitive cell, in our DFT code (216 atoms): 19 s on one H200.", "HISS in our DFT code: both charges' relaxations, the points of both curves, and the searches for lower electronic states (217 atoms): 232 s on one H100.", "HISS relaxation of the perfect supercell, and band edges in the primitive cell, in our DFT code (216 atoms): 27 s on one H200.", "r²SCAN in our DFT code: both charges' relaxations, the points of both curves, and the searches for lower electronic states (217 atoms): 1,310 s on 32 vCPUs (AMD EPYC 9755).", "r²SCAN relaxation of the perfect supercell, and band edges in the primitive cell, in our DFT code (216 atoms): 22 s on 32 vCPUs (AMD EPYC)."]}